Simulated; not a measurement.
{"formula": "Rb3Np2PuSe6", "space_group": "C2/m", "property": "Bader charges", "method": {"name": "r²SCAN+rVV10, with Bader's analysis of the density", "program": "our DFT code", "known_error": "In our tests on over 100 crystals, our DFT code's and VASP's mean charges of an element differed by 0.01 e in the median, and by about 0.3 e at most, in perchlorates, where our DFT code's match a calculation with all the electrons."}, "notes": ["A Bader charge is not an oxidation state: in a salt it's usually smaller, and in an alloy it also counts how the atoms share the space.", "Our own script averages the atoms' charges, and gives any maximum of the density on a bond between two like atoms of a non-metal or metalloid to those atoms.", "The values leave out spin–orbit coupling.", "The remaining notes are on the crystal's structure and ground state.", "A partly filled 5f shell has several states in r²SCAN, and a calculation can end in one that is up to 0.1 eV per atom above the lowest, with another gap and another ranking of the magnetic orders.", "The ground state's moments on neptunium and plutonium are the spins alone, without the orbital moments that spin–orbit coupling brings. The real moments on neptunium and plutonium, and their order, may be quite different, or they may vanish.", "r²SCAN puts the filled 5f levels of neptunium and plutonium too high and the empty ones too low, so the real gap may be much wider than r²SCAN's.", "r²SCAN+rVV10 can choose the wrong magnetic order, or give one to a crystal that really has none."], "structure": {"cell": {"a": 7.487, "b": 12.996, "c": 8.263, "beta": 107.54}, "sites": [["Rb", "2a", 0, 0, 0], ["Rb", "4g", 0, 0.3334, 0], ["Np", "4h", 0, 0.1669, 0.5], ["Pu", "2d", 0, 0.5, 0.5], ["Se", "4i", 0.2357, 0, 0.7014], ["Se", "8j", 0.233, 0.3331, 0.7007]], "relaxed_in": "r²SCAN+rVV10", "starting_structure": "a calculated one from the Alexandria database"}, "values": {"mean_charges_e": {"Rb": 0.79, "Np": 1.81, "Pu": 1.73, "Se": -1.28}, "mean_basin_volumes_Å3": {"Rb": 28.7, "Np": 22.5, "Pu": 22.2, "Se": 38.4}}, "ground_state": {"method": "r²SCAN+rVV10", "program": "our DFT code", "energy_above_hull_meV_per_atom": 0, "magnetic_order": "ferromagnetic"}, "run_times": {"this_property": ["Our DFT code, r²SCAN+rVV10 single point with Bader charges (12 atoms, 128 k-points, spin-polarised): 3.3 min on 16 vCPUs (Intel Xeon)."]}}